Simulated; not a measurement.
{"formula": "Ni2CoCl6", "space_group": "C2/m", "property": "orbital make-up of the electronic states", "method": {"name": "r²SCAN+U+rVV10 (U = 2.4 eV on Ni and 2.3 eV on Co), with Löwdin's projections of the states", "program": "our DFT code", "known_error": "In our tests on eleven compounds of Cr to Ni, VASP's U, which acts on other orbitals than our DFT code's, gave the d states 1 to 9 points more of the valence edge, in one made the lowest empty state another band's, and moved the d states' centre up by up to 0.4 eV and the anion's p down by up to 0.6 in the five where those were compared, while another choice of orbitals often changes a share by 10 to 60% of itself."}, "notes": ["Our DFT code projects the states on free atoms' orbitals, made orthogonal by Löwdin's method, and our own script averages over energy, so counts and shares are approximate.", "A shell's centre is the mean energy of the middle 80% of its filled states, over all its element's atoms, and its marks are the means around their 10% and 90% points. Its count includes its share of the bonds, so a formally empty shell has one too.", "Energies are from the valence-band top, and states are counted down to −12 eV, or −17 for Cl 3p. A shell may have gaps between its marks, so its centre is a mean and needn't be a level. Weight in a distant band can pull a mark far out, and the centre too.", "The U lowers the filled states of the shell that it acts on and raises the empty ones, so these figures depend on its size.", "The shares of the highest filled and the lowest empty state are means over any states that are degenerate with them. Those within 0.3 eV can differ, since a flatter band nearby can outweigh that state.", "The rest of the states lies in shells that aren't named, such as most elements' outer s, or in no orbital, as between the atoms. Most metals' empty p shells aren't projected on, so their neighbours' counts and shares take in part of that weight.", "The remaining notes are on the crystal's structure and ground state.", "In our tests on five chlorides and bromides, the gap in r²SCAN with a U was up to 1.5 eV too narrow.", "r²SCAN+U+rVV10 can choose the wrong magnetic order, or give one to a crystal that really has none."], "caution": "The crystal's structure or ground state is in some doubt; see the notes after the results.", "structure": {"cell": {"a": 12.974, "b": 3.494, "c": 8.344, "beta": 105.53}, "sites": [["Ni", "4i", 0.3326, 0, 0.6649], ["Co", "2a", 0, 0, 0], ["Cl", "4i", 0.0357, 0, 0.3033], ["Cl", "4i", 0.2993, 0, 0.3675], ["Cl", "4i", 0.365, 0, 0.9626]], "relaxed_in": "r²SCAN+U+rVV10 (U = 2.4 eV on Ni and 2.3 eV on Co)", "starting_structure": "a calculated one from the Alexandria database"}, "values": {"filled_shells": {"Ni 3d": {"electrons_per_atom": 8.3, "centre_eV": -3.04, "lower_mark_eV": -5.1, "upper_mark_eV": -1.3}, "Co 3d": {"electrons_per_atom": 7.2, "centre_eV": -2.85, "lower_mark_eV": -4.9, "upper_mark_eV": -0.5}, "Cl 3p": {"electrons_per_atom": 5.5, "centre_eV": -2.25, "lower_mark_eV": -4.5, "upper_mark_eV": -0.5}}, "shares_within_0.3_eV_of_the_valence_band_top_percent": {"Cl 3p": 82, "Co 3d": 10, "Ni 3d": 8, "the rest": 1}, "shares_within_0.3_eV_of_the_conduction_band_bottom_percent": {"Ni 3d": 63, "Co 3d": 21, "Cl 3p": 14, "the rest": 2}, "shares_of_the_highest_filled_state_percent": {"Cl 3p": 81, "Co 3d": 12, "Ni 3d": 6}, "shares_of_the_lowest_empty_state_percent": {"Ni 3d": 50, "Co 3d": 39, "Cl 3p": 8, "the rest": 2}}, "ground_state": {"method": "r²SCAN+U+rVV10", "program": "our DFT code", "energy_above_hull_meV_per_atom": 1, "magnetic_order": "antiferromagnetic"}, "notes_on_the_results": {"notes": ["The remaining notes are on the crystal's structure and ground state.", "The electrons with a U may settle in several states, and this is the lowest that a search found in this cell."]}, "run_times": {"this_property": ["Our DFT code, r²SCAN+U+rVV10 single point with density of states (18 atoms, 8×8×8 k-mesh, 17×17×17 k-mesh for the density of states, spin-polarised): 10 min on 16 vCPUs (Intel Xeon)."]}}